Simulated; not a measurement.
{"series": "Guests put into the same voids of amorphous Ta₃₆Si₁₄N₅₀, in which only the guest changes", "guest": "K", "host": "amorphous Ta₃₆Si₁₄N₅₀", "what": "One extra K atom, put in turn into each cell's roomiest void and the roomiest that lies 4.5 Å or more from that, and the lowest way that was found out of the place in which it comes to rest. That can be the site of a host atom, which it has pushed away. These are single hops, often uphill or with neighbours moving too, and not a path across the film.", "method": "Plane-wave PAW DFT in our DFT code, in neutral cells at the host's own lattice, with a Gaussian smearing of 0.1 eV and no vibrational terms. r²SCAN relaxed the atoms to about 0.025 eV/Å, and ran climbing-image elastic bands to 0.06, at the one k-point (¼, ¼, ¼) and without the program's default test that a top has only one unstable direction. Its energies are single points with a search for lower electronic states, on a shifted 2×2×2 mesh, with a smooth cutoff centred on 510 eV, and are extrapolated to no smearing. PBEsol and RPBE have the same structures, scaled to the host's volume in that functional, with no relaxation or search of their own, so a very low barrier can come out negative. They start from r²SCAN's state, or for a foreign guest from V to Ni afresh, with a moment on it.", "search": "The learned potential PET-MAD-S 1.6 let the guest fall, up to six times, to any lower state that it found within 2 Å or behind a barrier under 0.3 eV. It then pulled it in up to 16 directions until it rested in a well 2 Å or more away, and relaxed up to six of those paths. r²SCAN ran up to four of the lowest. From r²SCAN's start, another learned potential then made bands to up to 32 points around the guest, and r²SCAN ran up to three of the lowest. Where r²SCAN met a lower start, both searches proposed again from there, for up to six rounds in all. r²SCAN's lowest band from the last start that moves the guest 1.8 Å or more is given, with any that ends in a well preferred.", "definitions": "The solution energy is the cell's with the guest, less the host's and that of an atom of the guest's element. Where the host relaxed to a lower state once the guest was taken out, that state is the reference (host_settled_by_eV). The barrier is the path's top over its start, and the top over the element is the sum of those two. Any settling of the glass along the path counts in its top and end. Where the guest's resting place includes the chief moves of a still lower state, which the same cell reached once a guest was taken out in another run, that one is the reference (host_settled_in_another_run_by_eV). An element's reference is its crystal, relaxed in each functional: body-centred cubic K. A rate is (kT/h) exp(−barrier/kT), with that prefactor assumed, for a guest that is already at the start. It ignores the hop back, and so is no rate of diffusion. Neighbours lie within 0.45 Å of the sum of the two covalent radii. Charges and volumes are Bader's, and are null where the program warned of unstable basins at or beside the guest, and for Be, whose charges proved erratic. Moments are Hirshfeld's, and in a host that is otherwise no magnet a small one on the cell alone may be an artefact. atoms_near lists those within 3.6 Å of the guest, by their x, y and z from it in Å. band is at the one k-point, and gives each image's distance of the guest from its start in Å, and its energy in eV. Of the other bands, an unfinished one was usually stopped as too high, so its top is no saddle, and one to no well ends under 0.05 eV below its top. band's_warnings are the program's own codes. estimated_change_at_a_relaxed_volume_eV comes from the pressures and the bulk modulus, and isn't included in any value.", "lab_check": "This missed its check. It rests on three loose measurements of Cu's activation energy, with a mark of 25% on average. The last probably includes the energy of solution, and our mean top over the element is 58% under it. We found no value that we could use for amorphous Ta–N, Ta–Si–N, Ti–Si–N, W–N or a carbide. In 32 scored cases in metallic glasses the same barrier was on average 53% off, and too low in all. So these single hops' barriers and rates shouldn't be taken for those of long-range diffusion. No solution energy was checked.", "known_errors": "Sites differ, so in nitrides and carbides a case's mean solution energy has a standard error of about 0.24 eV (34% of its typical size), and its mean barrier one of 0.23 eV (18%). In other hosts those are 0.16 eV (26%) and 0.18 eV (16%). A missed path leaves a barrier too high, and a missed site leaves a solution energy too high and usually its barrier too low. A settling of the glass that no run exposed counts as binding, and leaves a solution energy too low. The later rounds of the search lowered the first round's top by over 0.1 eV in 161 of 791 voids. In 5% of hops the motion across the top is chiefly the host's, so the barrier of the guest's own step may differ. In 15 cases, a search twice as hard from another seed moved 90 solution energies by a mean of 0.24 eV (31% of their mean size): 22 down and 14 up by over 0.1 eV, and at worst by 2.0. It moved 88 barriers by a mean of 0.29 eV (22% of their mean size): 22 down and 24 up by over 0.1 eV, and at worst by 2.5. It moved those 15 cases' mean barriers by a mean of 0.16 eV (12% of their mean size). Going from the one k-point to the mesh moved 1309 barriers of voids and vacancies by a mean of 0.05 eV (5% of their mean size), and a 3×3×3 mesh then moved 16 voids' barriers by a mean of 0.02 eV (1% of their mean size). VASP's r²SCAN, on the same structures, differed from 23 barriers by a mean of 0.005 eV (0.5% of their mean size). The test of a top's order left 13 voids' barriers unchanged, 12 of them in metallic glasses. Three more, in trial cells of nitrides, gave no comparison, as the repeat found a lower start. No larger cell was tried.", "the_host": {"cells": "3 periodic cells with no surface, chosen from four or five for a low energy and no strong Bragg peak, though so small a cell can be partly ordered or demixed. Learned potentials quenched them from the melt (NEP89, under 1 GPa, at about 500 K/ps; PET-MAD-S 1.6 at about 200 K/ps), with springs to keep hot anions from pairing. The learned PET-MAD-S 1.6 annealed each briefly and kept whichever of 320 or more local disturbances, swaps of unlike atoms among them, lowered it, and r²SCAN relaxed it to about zero stress. Such a glass can still settle further, and a deposited film can be more porous, less pure or crystalline.", "atoms_in_a_cell": {"N": 56, "Si": 16, "Ta": 40}, "in_r²SCAN_without_spin": {"density_g_cm3": 10.23, "one_cell's_rough_bulk_modulus_GPa": 190, "states_at_the_Fermi_level_per_eV_and_atom": 0.2}}, "over_the_voids": {"solution_energy_eV": {"count": 6, "mean": {"r²SCAN": 1.31, "PBEsol": 0.98, "RPBE": 1.72}, "r²SCAN's_range": [0.25], "r²SCAN's_standard_error": 0.32, "methods'_agreement_beyond_0.05_eV": {"on_each_member's_sign": {"agree": 6, "disagree": 0}, "on_each_pair's_order": {"agree": 14, "disagree": 1}}}, "barrier_eV": {"count": 6, "mean": {"PBEsol": 2.27, "RPBE": 2.09}, "r²SCAN's_range": [3.07], "r²SCAN's_standard_error": 0.17, "methods'_agreement_beyond_0.05_eV": {"on_each_member's_sign": {"agree": 6, "disagree": 0}, "on_each_pair's_order": {"agree": 12, "disagree": 3}}}, "top_over_the_element_eV": {"count": 6, "mean": {"r²SCAN": 3.65, "PBEsol": 3.25, "RPBE": 3.81}, "r²SCAN's_range": [2.79, 4.33], "r²SCAN's_standard_error": 0.28, "methods'_agreement_beyond_0.05_eV": {"on_each_member's_sign": {"agree": 6, "disagree": 0}, "on_each_pair's_order": {"agree": 12, "disagree": 1, "too_close_to_tell": 2}}}}, "voids": [{"cell": 1, "solution_energy_eV": {"r²SCAN": 0.55, "PBEsol": 0.22, "RPBE": 0.93}, "barrier_eV": {"r²SCAN": 2.24, "PBEsol": 2.75, "RPBE": 2.14}, "top_over_the_element_eV": {"r²SCAN": 2.79, "PBEsol": 2.97, "RPBE": 3.07}, "end_over_start_eV": {"r²SCAN": 2.1, "PBEsol": 2.65, "RPBE": 2.12}, "log10_of_the_hop's_rate_per_s": {"100 °C": {"r²SCAN": -17.4, "PBEsol": -24.3, "RPBE": -16.0, "spread": 8.3}, "400 °C": {"r²SCAN": -3.6, "PBEsol": -7.5, "RPBE": -2.9, "spread": 4.6}}, "host_settled_by_eV": {"r²SCAN": 0.17}, "in_r²SCAN": {"start's_distance_from_the_void_Å": 0.8, "at_the_start": {"neighbours": {"N": {"count": 7, "shortest_Å": 2.44, "mean_Å": 2.69}, "Si": {"count": 4, "shortest_Å": 2.84, "mean_Å": 3.1}, "Ta": {"count": 9, "shortest_Å": 3.08, "mean_Å": 3.62}}, "charge_e": 0.73, "volume_Å³": 14.6, "moment_μB": 0.0}, "host_atoms_displaced_over_1_Å_at_the_start": {"Ta": 1}, "rise_in_the_cell's_pressure_on_insertion_GPa": 1.75, "estimated_change_at_a_relaxed_volume_eV": {"solution_energy": -0.13, "barrier": -0.57}, "at_the_top": {"neighbours": {"N": {"count": 6, "shortest_Å": 2.44, "mean_Å": 2.55}, "Si": {"count": 3, "shortest_Å": 2.81, "mean_Å": 3.0}, "Ta": {"count": 7, "shortest_Å": 2.6, "mean_Å": 3.45}}, "charge_e": null, "moment_μB": 0.0, "atoms_near": "N -1.02 -1.37 1.75; N -2.13 0.95 0.76; N -0.74 -2.07 -1.38; N 0.57 1.17 2.24; Ta 0.29 0.82 -2.45; N 2.11 -1.07 1.09; N 2.10 0.74 -1.36; Si 2.66 -0.70 -0.58; Si -1.13 1.73 1.96; Ta 0.84 -1.05 2.81; Ta -2.88 -0.92 1.10; N 2.01 -2.11 -1.37; N -1.80 0.35 -2.68; N -0.38 2.68 -1.97; Si 0.64 -2.19 -2.46"}, "moving_most_across_the_top": "N, 3.3 Å from the guest", "at_the_end": {"neighbours": {"N": {"count": 7, "shortest_Å": 2.44, "mean_Å": 2.63}, "Si": {"count": 4, "shortest_Å": 2.78, "mean_Å": 3.11}, "Ta": {"count": 7, "shortest_Å": 2.64, "mean_Å": 3.46}}, "charge_e": null, "moment_μB": 0.0}, "jump_Å": 3.03, "neighbours_left_behind": 14, "other_atoms_that_moved_over_1_Å": ["Ta 1.3", "Ta 1.2"], "band": [[0.0, 0.0], [0.1, -0.01], [0.2, 0.09], [0.3, 0.1], [0.5, 0.16], [1.0, 0.92], [1.6, 1.65], [2.3, 1.85], [2.7, 2.14], [3.0, 2.25], [3.0, 2.13]], "other_bands'_tops_eV": ["2.58", "5.79 (unfinished)", "6.31 (unfinished)", "6.36 (unfinished)"], "moved_with_spin": false, "rise_in_the_cell's_pressure_from_start_to_top_GPa": 3.09}}, {"cell": 1, "doubts": ["Some of these results are doubtful; see the notes after them."], "solution_energy_eV": {"r²SCAN": 1.27, "PBEsol": 1.03, "RPBE": 1.82}, "barrier_eV": {"r²SCAN": 3.07, "PBEsol": 2.7, "RPBE": 2.57}, "top_over_the_element_eV": {"r²SCAN": 4.33, "PBEsol": 3.73, "RPBE": 4.38}, "end_over_start_eV": {"PBEsol": 1.32, "RPBE": 1.42}, "log10_of_the_hop's_rate_per_s": {"100 °C": {"r²SCAN": -28.5, "PBEsol": -23.6, "RPBE": -21.8, "spread": 6.7}, "400 °C": {"r²SCAN": -9.8, "PBEsol": -7.1, "RPBE": -6.1, "spread": 3.7}}, "host_settled_by_eV": {"r²SCAN": 0.67}, "in_r²SCAN": {"start's_distance_from_the_void_Å": 0.4, "at_the_start": {"neighbours": {"N": {"count": 7, "shortest_Å": 2.4, "mean_Å": 2.62}, "Si": {"count": 3, "shortest_Å": 2.9, "mean_Å": 3.02}, "Ta": {"count": 7, "shortest_Å": 2.78, "mean_Å": 3.24}}, "charge_e": 0.68, "volume_Å³": 13.3, "moment_μB": 0.0, "atoms_near": "N -1.78 1.59 0.23; N 0.97 0.07 -2.20; N 1.52 -1.51 1.42; N 2.27 1.23 0.45; N -2.23 -0.37 -1.57; N 0.35 -2.42 -1.27; Ta -0.18 -0.62 2.70; N -1.38 -1.91 1.51; Ta -0.66 -1.21 -2.47; Si 2.40 -0.02 1.62; Si 0.53 1.82 -2.31; Si -3.08 0.62 -0.38; Ta 0.29 -3.08 0.82; Ta -1.13 2.44 1.85; Ta 2.88 0.70 -1.59; N 1.50 0.52 3.02; N -1.58 0.78 2.97; Ta 1.55 3.18 -0.14"}, "host_atoms_displaced_over_1_Å_at_the_start": {"N": 1}, "rise_in_the_cell's_pressure_on_insertion_GPa": 1.68, "estimated_change_at_a_relaxed_volume_eV": {"solution_energy": 0.04, "barrier": -0.02}, "at_the_top": {"neighbours": {"N": {"count": 6, "shortest_Å": 2.25, "mean_Å": 2.66}, "Si": {"count": 1, "shortest_Å": 2.94, "mean_Å": 2.94}, "Ta": {"count": 8, "shortest_Å": 2.61, "mean_Å": 3.4}}, "charge_e": 0.68, "volume_Å³": 14.6, "moment_μB": 0.0}, "moving_most_across_the_top": "the guest", "at_the_end": {"neighbours": {"N": {"count": 8, "shortest_Å": 2.5, "mean_Å": 2.84}, "Si": {"count": 3, "shortest_Å": 2.79, "mean_Å": 3.19}, "Ta": {"count": 9, "shortest_Å": 2.96, "mean_Å": 3.57}}, "charge_e": 0.73, "volume_Å³": 15.0, "moment_μB": 0.0}, "jump_Å": 3.64, "neighbours_left_behind": 10, "other_atoms_that_moved_over_1_Å": ["Si 2.7", "Ta 1.7", "N 1.3"], "band": [[0.0, 0.0], [0.1, 0.21], [0.1, 0.33], [0.0, -0.01], [0.1, 0.55], [0.1, 1.67], [0.2, 1.6], [0.8, 2.86], [2.0, 3.21], [3.0, 2.36], [3.6, 2.03]], "other_bands'_tops_eV": ["3.31", "3.52", "0.72 (to no well)", "3.34 (unfinished)", "3.44 (unfinished)", "3.59 (unfinished)"], "moved_with_spin": false, "rise_in_the_cell's_pressure_from_start_to_top_GPa": 0.7}, "notes_on_the_results": {"doubts": ["The host settled by 0.7 eV around this guest, so its cell is no longer quite the one that other guests met."]}}, {"cell": 2, "doubts": ["Some of these results are doubtful; see the notes after them."], "solution_energy_eV": {"r²SCAN": 0.25, "PBEsol": 0.1, "RPBE": 0.85}, "barrier_eV": {"r²SCAN": 2.57, "PBEsol": 2.2, "RPBE": 2.26}, "top_over_the_element_eV": {"r²SCAN": 2.82, "PBEsol": 2.3, "RPBE": 3.11}, "end_over_start_eV": {"r²SCAN": 1.92, "PBEsol": 1.47}, "log10_of_the_hop's_rate_per_s": {"100 °C": {"r²SCAN": -21.8, "PBEsol": -16.8, "RPBE": -17.6, "spread": 5.0}, "400 °C": {"r²SCAN": -6.1, "PBEsol": -3.3, "RPBE": -3.8, "spread": 2.8}}, "host_settled_by_eV": {"r²SCAN": 0.74}, "in_r²SCAN": {"start's_distance_from_the_void_Å": 0.2, "at_the_start": {"neighbours": {"N": {"count": 8, "shortest_Å": 2.4, "mean_Å": 2.8}, "Si": {"count": 2, "shortest_Å": 3.14, "mean_Å": 3.26}, "Ta": {"count": 8, "shortest_Å": 2.89, "mean_Å": 3.36}}, "charge_e": 0.72, "volume_Å³": 14.4, "moment_μB": 0.0}, "host_atoms_displaced_over_1_Å_at_the_start": {"N": 1, "Si": 1}, "rise_in_the_cell's_pressure_on_insertion_GPa": 1.4, "estimated_change_at_a_relaxed_volume_eV": {"solution_energy": -0.09, "barrier": -0.12}, "at_the_top": {"neighbours": {"N": {"count": 5, "shortest_Å": 2.37, "mean_Å": 2.56}, "Si": {"count": 2, "shortest_Å": 2.63, "mean_Å": 2.7}, "Ta": {"count": 8, "shortest_Å": 2.95, "mean_Å": 3.46}}, "charge_e": null, "moment_μB": 0.0, "atoms_near": "N 0.25 0.97 2.15; N -1.30 -0.64 -2.01; N 0.19 -1.75 1.80; Si 0.33 0.17 -2.61; N 1.44 2.26 -0.44; N -2.49 0.06 1.11; Si 2.21 0.98 -1.36; Ta -1.18 -0.38 2.67; Ta -3.00 -0.79 -0.56; Ta 1.81 2.24 1.66; Ta 1.63 -0.53 2.89; N 0.16 -3.34 -0.59; N 3.35 -0.06 -0.64; Ta 1.80 -3.00 0.77"}, "moving_most_across_the_top": "the guest", "at_the_end": {"neighbours": {"N": {"count": 7, "shortest_Å": 2.61, "mean_Å": 2.81}, "Si": {"count": 3, "shortest_Å": 2.73, "mean_Å": 2.87}, "Ta": {"count": 10, "shortest_Å": 2.86, "mean_Å": 3.47}}, "charge_e": null, "moment_μB": 0.0}, "jump_Å": 3.36, "neighbours_left_behind": 12, "other_atoms_that_moved_over_1_Å": ["N 2.5", "Ta 1.7", "N 1.1", "N 1.0"], "band": [[0.0, 0.0], [0.1, 0.12], [0.1, 1.2], [0.2, 1.15], [0.2, 0.63], [0.1, 0.96], [0.6, 1.23], [2.0, 2.48], [2.8, 1.84], [3.3, 1.54], [3.4, 1.9]], "band's_warnings": ["neb_end_point"], "other_bands'_tops_eV": ["5.95 (unfinished)"], "moved_with_spin": false, "rise_in_the_cell's_pressure_from_start_to_top_GPa": 1.01}, "notes_on_the_results": {"doubts": ["The host settled by 0.7 eV around this guest, so its cell is no longer quite the one that other guests met."]}}, {"cell": 2, "barrier_eV": {"PBEsol": 1.87, "RPBE": 1.71}, "end_over_start_eV": {"PBEsol": 1.86, "RPBE": 1.56}, "log10_of_the_hop's_rate_per_s": {"100 °C": {"r²SCAN": -13.3, "PBEsol": -12.4, "RPBE": -10.1, "spread": 3.2}, "400 °C": {"r²SCAN": -1.4, "PBEsol": -0.8, "RPBE": 0.4, "spread": 1.8}}, "host_settled_in_another_run_by_eV": {"r²SCAN": 0.51}, "in_r²SCAN": {"start's_distance_from_the_void_Å": 0.2, "at_the_start": {"neighbours": {"N": {"count": 8, "shortest_Å": 2.56, "mean_Å": 2.67}, "Si": {"count": 4, "shortest_Å": 2.83, "mean_Å": 3.19}, "Ta": {"count": 8, "shortest_Å": 2.89, "mean_Å": 3.32}}, "charge_e": 0.69, "volume_Å³": 13.5, "moment_μB": 0.0}, "host_atoms_displaced_over_1_Å_at_the_start": {"Si": 1}, "rise_in_the_cell's_pressure_on_insertion_GPa": 1.71, "estimated_change_at_a_relaxed_volume_eV": {"solution_energy": -0.04, "barrier": -0.02}, "at_the_top": {"neighbours": {"N": {"count": 8, "shortest_Å": 2.4, "mean_Å": 2.75}, "Si": {"count": 3, "shortest_Å": 2.67, "mean_Å": 2.88}, "Ta": {"count": 9, "shortest_Å": 2.77, "mean_Å": 3.72}}, "charge_e": 0.73, "volume_Å³": 14.3, "moment_μB": 0.0}, "moving_most_across_the_top": "the guest", "at_the_end": {"neighbours": {"N": {"count": 7, "shortest_Å": 2.4, "mean_Å": 2.61}, "Si": {"count": 5, "shortest_Å": 2.88, "mean_Å": 3.19}, "Ta": {"count": 7, "shortest_Å": 2.99, "mean_Å": 3.41}}, "charge_e": 0.72, "volume_Å³": 14.1, "moment_μB": 0.0}, "jump_Å": 2.65, "neighbours_left_behind": 11, "other_atoms_that_moved_over_1_Å": ["Ta 3.3", "Si 1.6"], "band": [[0.0, 0.0], [0.0, 0.36], [0.0, 0.36], [0.1, 0.12], [0.4, 0.66], [0.6, 1.33], [0.6, 1.06], [0.7, 0.7], [0.9, 1.57], [1.8, 1.77], [2.6, 1.61]], "other_bands'_tops_eV": ["2.88 (to no well)", "2.35 (unfinished)"], "moved_with_spin": false, "rise_in_the_cell's_pressure_from_start_to_top_GPa": 0.3}}, {"cell": 3, "solution_energy_eV": {"r²SCAN": 1.69, "PBEsol": 1.32, "RPBE": 2.07}, "barrier_eV": {"r²SCAN": 2.09, "PBEsol": 2.07, "RPBE": 1.86}, "top_over_the_element_eV": {"r²SCAN": 3.77, "PBEsol": 3.39, "RPBE": 3.93}, "end_over_start_eV": {"r²SCAN": 1.79, "PBEsol": 1.88, "RPBE": 1.48}, "log10_of_the_hop's_rate_per_s": {"100 °C": {"r²SCAN": -15.3, "PBEsol": -15.1, "RPBE": -12.2, "spread": 3.1}, "400 °C": {"r²SCAN": -2.5, "PBEsol": -2.4, "RPBE": -0.8, "spread": 1.7}}, "in_r²SCAN": {"start's_distance_from_the_void_Å": 0.3, "at_the_start": {"neighbours": {"N": {"count": 6, "shortest_Å": 2.41, "mean_Å": 2.6}, "Si": {"count": 3, "shortest_Å": 2.77, "mean_Å": 3.01}, "Ta": {"count": 7, "shortest_Å": 2.91, "mean_Å": 3.35}}, "charge_e": 0.68, "volume_Å³": 13.8, "moment_μB": 0.0, "atoms_near": "N -0.41 0.87 2.21; N 0.38 2.49 -0.05; N -1.12 0.72 -2.15; N 1.10 -2.35 0.56; N 2.04 0.28 -1.75; Si -1.44 -0.58 2.29; N -1.07 -1.95 -1.71; Si -0.42 -2.82 -0.26; Ta 0.50 -0.31 -2.85; Ta 2.64 -1.40 -0.66; Ta -1.16 2.61 -1.19; Ta 1.64 1.14 2.61; Si 0.88 -2.27 2.40; N 1.93 -0.91 2.76; N 1.58 -2.15 -2.30; Ta -0.50 3.01 1.77; Ta -2.75 -0.67 -2.21"}, "host_atoms_displaced_over_1_Å_at_the_start": {"N": 1}, "rise_in_the_cell's_pressure_on_insertion_GPa": 2.16, "estimated_change_at_a_relaxed_volume_eV": {"solution_energy": -0.12, "barrier": -0.11}, "at_the_top": {"neighbours": {"N": {"count": 5, "shortest_Å": 2.36, "mean_Å": 2.61}, "Si": {"count": 5, "shortest_Å": 2.8, "mean_Å": 3.38}, "Ta": {"count": 5, "shortest_Å": 2.88, "mean_Å": 3.19}}, "charge_e": 0.71, "volume_Å³": 15.2, "moment_μB": 0.0, "atoms_near": "N -1.53 -1.77 0.34; N -0.09 2.25 -0.80; N 2.35 0.74 -0.52; Si -0.34 -2.29 1.58; N 2.20 -1.75 -0.37; Ta 2.61 -0.29 1.20; N 1.12 -1.55 2.21; Ta 1.43 1.52 -2.08; Ta -3.08 -0.57 -0.42; Ta -0.92 3.01 0.89; N 1.45 -0.40 -2.96; N -2.77 0.87 -1.67; Si -1.58 -2.92 -0.95; Si 2.40 -1.49 -2.07; Si -2.99 1.48 1.23; Si -1.65 0.09 3.18"}, "moving_most_across_the_top": "the guest", "at_the_end": {"neighbours": {"N": {"count": 8, "shortest_Å": 2.41, "mean_Å": 2.79}, "Si": {"count": 4, "shortest_Å": 2.86, "mean_Å": 3.03}, "Ta": {"count": 8, "shortest_Å": 2.69, "mean_Å": 3.58}}, "charge_e": 0.73, "volume_Å³": 14.7, "moment_μB": 0.0}, "jump_Å": 3.1, "neighbours_left_behind": 8, "other_atoms_that_moved_over_1_Å": ["Ta 1.8", "N 1.4", "N 1.3"], "band": [[0.0, 0.0], [0.2, 0.42], [0.3, 0.82], [0.3, 1.08], [0.4, 1.33], [0.5, 1.07], [0.5, 1.56], [0.7, 1.39], [1.8], [2.6, 1.57], [3.1, 1.48]], "moved_with_spin": false, "rise_in_the_cell's_pressure_from_start_to_top_GPa": 0.86}}, {"cell": 3, "solution_energy_eV": {"PBEsol": 1.21}, "barrier_eV": {"r²SCAN": 2.14, "PBEsol": 2.0, "RPBE": 2.02}, "top_over_the_element_eV": {"r²SCAN": 3.9, "PBEsol": 3.21, "RPBE": 3.96}, "end_over_start_eV": {"r²SCAN": 1.38, "PBEsol": 1.0, "RPBE": 1.34}, "log10_of_the_hop's_rate_per_s": {"100 °C": {"r²SCAN": -16.0, "PBEsol": -14.1, "RPBE": -14.4, "spread": 1.9}, "400 °C": {"r²SCAN": -2.9, "PBEsol": -1.8, "RPBE": -2.0, "spread": 1.1}}, "in_r²SCAN": {"start's_distance_from_the_void_Å": 1.9, "at_the_start": {"neighbours": {"N": {"count": 7, "shortest_Å": 2.51, "mean_Å": 2.84}, "Si": {"count": 4, "shortest_Å": 2.94, "mean_Å": 3.18}, "Ta": {"count": 6, "shortest_Å": 2.86, "mean_Å": 3.33}}, "charge_e": 0.7, "volume_Å³": 15.1, "moment_μB": 0.0}, "host_atoms_displaced_over_1_Å_at_the_start": {"N": 1}, "rise_in_the_cell's_pressure_on_insertion_GPa": 2.76, "estimated_change_at_a_relaxed_volume_eV": {"solution_energy": -0.19, "barrier": -0.07}, "at_the_top": {"neighbours": {"N": {"count": 6, "shortest_Å": 2.44, "mean_Å": 2.84}, "Si": {"count": 3, "shortest_Å": 2.91, "mean_Å": 3.07}, "Ta": {"count": 7, "shortest_Å": 2.73, "mean_Å": 3.44}}, "charge_e": 0.69, "volume_Å³": 15.6, "moment_μB": 0.0}, "moving_most_across_the_top": "the guest", "at_the_end": {"neighbours": {"N": {"count": 6, "shortest_Å": 2.51, "mean_Å": 2.72}, "Si": {"count": 2, "shortest_Å": 2.74, "mean_Å": 3.05}, "Ta": {"count": 8, "shortest_Å": 2.94, "mean_Å": 3.39}}, "charge_e": 0.69, "volume_Å³": 15.1, "moment_μB": 0.0}, "jump_Å": 3.22, "neighbours_left_behind": 10, "other_atoms_that_moved_over_1_Å": ["Si 2.4"], "band": [[0.0, 0.0], [0.2, 0.1], [0.5, 0.71], [0.8, 1.57], [1.3, 2.06], [2.0, 2.27], [2.8, 2.02], [3.2, 1.67], [3.2, 1.64], [3.2, 1.6], [3.2, 1.31]], "other_bands'_tops_eV": ["2.27", "3.89", "1.72 (to no well)", "4.18 (unfinished)"], "moved_with_spin": false, "rise_in_the_cell's_pressure_from_start_to_top_GPa": 0.51}}], "run_times": ["a search for paths on the learned potential PET-MAD-S 1.6 (113 atoms): 4,723 s on 16 vCPUs (AMD EPYC).", "r²SCAN relaxations and elastic bands in our DFT code, for a guest in a void, 15 runs (113 atoms): 30 to 257 s each on one H100.", "searches for saddles and their ends with a learned potential, and not DFT, 7 runs (113 atoms): 7 to 83 s each on one shared H100.", "a search for paths on the learned potential PET-MAD-S 1.6, 3 runs (113 atoms): 2,370 to 3,262 s each on 4 vCPUs (AMD EPYC, Intel Xeon).", "searches for lower electronic states, and single points in r²SCAN, PBEsol and RPBE, in our DFT code, 10 runs (112 to 113 atoms): 42 to 148 s each on one H100.", "r²SCAN relaxation of an element's crystal in our DFT code (1 atoms): 8 s on 8 vCPUs (AMD EPYC).", "PBEsol relaxation of an element's crystal in our DFT code (1 atoms): 7 s on 8 vCPUs (AMD EPYC).", "RPBE relaxation of an element's crystal in our DFT code (1 atoms): 8 s on 8 vCPUs (AMD EPYC).", "searches for lower electronic states, and single points in r²SCAN, PBEsol and RPBE, in our DFT code, 2 runs (112 atoms): 42 to 57 s each on one H200."]}